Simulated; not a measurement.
{"formula": "Ni3Cu", "space_group": "P6_3/mmc", "property": "magnetic ground state among collinear orders", "method": {"name": "r²SCAN", "program": "dft", "known_error": "On metals of V to Ni other than oxides and halides in our tests, it told rightly whether a magnet has a net moment or is an antiferromagnet in 82 of 96, made strong magnets' net moments 14% too large on average, and gave moments to 13 of 22 that have no magnetic order. Its competing phases and elements may have used any of our builds. Put on one zero, their energies agreed within 0.13 meV per atom in nine of ten, but about one magnetic run in fifty ended in another state."}, "notes": ["The moments are spins alone, and a site's is that within a sphere whose radius is about 0.4 of its atom's shortest bond.", "Moments that are too large can reverse the polarisation's sign, as they do in iron.", "In our tests r²SCAN made most magnetic metals' net moments too large, a few by over half. A weak moment can be several times too large, and even a large one may not be real."], "caution": "Some of these results are doubtful; see the notes after them.", "structure": {"cell": {"a": 4.935, "c": 4.069}, "sites": [["Ni", "6h", 0.8346, 0.6692, 0.25], ["Cu", "2c", "1/3", "2/3", 0.25]], "relaxed_in": "r²SCAN", "starting_structure": "a calculated one from the Alexandria database"}, "values": {"magnetic_order": "ferromagnetic", "kind_of_order_is_decided_in_this_method": true, "net_moment_μB_per_formula_unit": 1.72, "magnetisation_T": 0.47, "site_moments_μB": {"Ni": 0.63}, "spin_polarisation_at_fermi_level_percent": -59, "list_of_orders": [{"order": "parallel spins", "energy_meV_per_magnetic_atom": 0}, {"order": "spins opposed in none of the Ni–Ni pairs at 2.45 Å and 2/9 at 2.48 Å", "energy_meV_per_magnetic_atom": 30}, {"order": "spins opposed in none of the Ni–Ni pairs at 2.45 Å and 1/3 at 2.48 Å", "energy_meV_per_magnetic_atom": 41}, {"order": "spins opposed in 2/3 of the Ni–Ni pairs at 2.45 Å and 2/9 at 2.48 Å", "energy_meV_per_magnetic_atom": 45}]}, "ground_state": {"method": "r²SCAN", "program": "dft", "energy_above_hull_meV_per_atom": 67}, "notes_on_the_results": {"notes": ["By their coarse meshes of k-points, the list's energies can be several meV off.", "The polarisation is averaged over about 0.1 eV, and is negative since it favours the minority spin.", "Another structure of this formula, one from Alexandria in space group R-3m, lies 41 meV per atom below the crystal.", "This is the lowest state found from 11 collinear starts. The list's distances and energies, per Ni, are from rougher runs with fewer k-points, on the structure relaxed from parallel spins. With the two compared states relaxed and with the full k-points, the best other state lies 31 meV per Ni higher. The list leaves out further states, from +54 up."]}}